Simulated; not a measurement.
{"formula": "SrCu2Zn5", "space_group": "Immm", "property": "electric field gradients and quadrupole couplings", "method": {"name": "r²SCAN", "program": "dft", "known_error": "In our tests on 74 crystals, 83 quadrupole couplings of various elements lay typically 10% from the measured ones, and within 25% four times in five, though small ones can be far off."}, "notes": ["The gradients are for atoms at rest. Vzz is the tensor's principal value of largest size. A coupling is the size of eQVzz/h, for the isotope's tabulated quadrupole moment Q (Stone, IAEA, INDC(NDS)-0833, 2021). A site's number counts its element's sites in the structure's order."], "caution": "Some of these results are doubtful; see the notes after them.", "values": {"sites": {"Sr": {"Vzz_1e21_V_per_m2": 4.8, "asymmetry": 0.37, "isotope": "87Sr", "quadrupole_coupling_size_MHz": 35.4, "highest_NQR_line_MHz": 5.84}, "Cu": {"Vzz_1e21_V_per_m2": 0.58, "asymmetry": 0.48, "Vzz_axis": "along a", "isotope": "63Cu", "quadrupole_coupling_size_MHz": 3.06, "highest_NQR_line_MHz": 1.59}, "Zn1": {"Vzz_1e21_V_per_m2": -6.21, "asymmetry": 0.31, "isotope": "67Zn", "quadrupole_coupling_size_MHz": 18.3, "highest_NQR_line_MHz": 5.39}, "Zn2": {"Vzz_1e21_V_per_m2": -4.0, "asymmetry": 0.72, "isotope": "67Zn", "quadrupole_coupling_size_MHz": 11.8, "highest_NQR_line_MHz": 3.27}}}, "structure": {"cell": {"a": 4.016, "b": 7.134, "c": 9.644}, "sites": [["Sr", "2a", 0, 0, 0], ["Cu", "4j", 0.5, 0, 0.2541], ["Zn", "2d", 0.5, 0, 0.5], ["Zn", "8l", 0, 0.1824, 0.3445]], "relaxed_in": "r²SCAN", "starting_structure": "a calculated one from the Alexandria database"}, "ground_state": {"method": "r²SCAN", "program": "dft", "energy_above_hull_meV_per_atom": 77, "magnetic_order": "none"}, "notes_on_the_results": {"notes": ["At Cu, a coarser mesh of k-points changes the gradient by 13%.", "By Löwdin's projections, Cu's d orbitals hold 9.81 electrons, and dxy + dx²−y² − (dxz + dyz)/2 − dz² is −0.01, with z along the axis of Vzz. These counts move charge from anions to cations, so they compare only between sites with like neighbours, and to about 0.03 electron. A positive imbalance makes Vzz more positive, but uneven p orbitals, which aren't counted, often outweigh it.", "At Sr, Zn1 and Zn2, a coarser mesh of k-points may change the gradient by up to a quarter, or by 0.04 × 10²¹ V/m² where it is small."]}, "run_times": {"this_property": ["r²SCAN single point with electric field gradients, 2 runs (8 atoms): 13 s (1,536 k-points) and 25 s (2,880 k-points) on 16 vCPUs (AMD EPYC).", "r²SCAN single point (8 atoms, 640 k-points): 27 s on 4 vCPUs (AMD EPYC).", "Together these used 12 vCPU-minutes."]}}